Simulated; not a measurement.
{"step": "HCOOH* → COOH* + H*", "covered_by": "O*, 6 in the cell, or 5.9 a nm²", "face": "Ru(0001)", "about": "Part of a network of reactions for the thermal atomic layer deposition of Ru on itself. The slab was cut from the crystal at rev-vdW-DF2's lattice (a = 2.711, c = 4.276 Å), and is 6.4 Å thick, with its lowest 50% of atoms held. In rev-vdW-DF2's tests of this slab with Cl, CO and an adatom, a finer k-mesh than the energies' moved an energy of adsorption by up to 0.01 eV (0.5%), a wider cell (where the site was the same) by 0.01 eV (0.6%), and more held layers by 0.07 eV (3.3%), where the percentages are of those energies' mean size.", "method": "Plane-wave PAW DFT in our DFT code. rev-vdW-DF2 made the structures and vibrations, from starts that learned potentials proposed, and r²SCAN+rVV10, optB88-vdW and RPBE are single points on those structures. optB88-vdW is close kin to rev-vdW-DF2, so their agreement shows little. RPBE has no dispersion, so it binds large fragments too weakly, to the slab and to each other. A star marks what is adsorbed. Energies are electronic, with no zero-point energy unless they say so. PET-MAD ran with D3 dispersion. The slab is Ru64, with its lowest 32 atoms held, in a cell of 1.02 nm² by 25 Å, with a dipole correction. Its k-mesh is 2×2 shifted for structures and 3×3 shifted for energies, which are extrapolated from a Gaussian smearing of 0.2 eV. Each energy had a search for lower electronic states. rev-vdW-DF2's also tested for a magnet, and the other methods have spin only where it found one. In a bond or a structure the slab's atoms are marked (s) and the layer's (l), and z is from the slab's highest atom under the layer alone. Atoms count as bonded within 1.22 times the sum of their covalent radii plus 0.1 Å, and hollows of different stacking aren't told apart. Wavenumbers are with the slab held still, so by the reduced mass the stretch of a bond to one of its atoms is too low, by up to about half where that atom is much the lighter. The layer is held still too, so the stretch of a heavy atom's bond to one of its light atoms can be several times too low. The layer's copies are spectators, and whatever the equation names is added to them. Every structure has that same count, which stay whole on the slab but are arranged anew, and its energy is taken against the layer alone, as its own search arranged it, which needn't be the lowest way. What is added can squeeze the spectators into the rest of a small cell, which can cost more than on a wide face at this coverage. Only a metal atom that is added, bare or in a complex, may bond to spectators, and not if one of its ligands is their like. Any other bond to one counts as another species, and so as another step. Whether such a layer would form, or last at a process's temperature, isn't tested here. Each reactant and product is at its lowest found, in a cell of its own with the whole layer.", "the_layer_alone_in_rev-vdW-DF2": {"copies_by_their_bonds": {"O to 3 Ru": 6}}, "search": "The learned potential PET-MAD began 18 scans and 40 guesses with the bonds half made, tried tops in 96 further arrangements of the spectators, and refined the lowest. DFT tried 3 of its lowest paths, and a lower one may exist. Moves between sites, of the spectators too, are taken to be faster than the step.", "known_errors": ["Against 15 barriers of small molecules on Ru, Rh, Ir and NiAl, derived from measurements (three are those of functionals that match molecular beams, one of them RPBE), the mean absolute error was 0.41 eV (46% of the mean size) in rev-vdW-DF2, 0.50 (55%) in r²SCAN+rVV10, 0.35 (39%) in optB88-vdW and 0.16 (18%) in RPBE. On average rev-vdW-DF2 put the 7 from the gas 0.56 eV (77%) too low, the 5 splittings on the surface 0.29 eV (31%) too low and the 3 recombinations 0.28 eV (22%) too high. In rev-vdW-DF2, 29 differences between them of over 0.2 eV (0.87 on average) were 58% off, and 86% had the right sign. So rev-vdW-DF2 missed our pass mark (0.2 eV and 25%, with differences under 50% off and 85% right in sign). RPBE met it. Trends between faces are barely tested. No measured case had a halogen, a precursor or a large ligand, or was on Mo or a silicide.", "That check is of clean faces. Among spectators only two values were checked, water's binding among O on Ru and CO's barrier to burning among O on Rh (with 0.44 of a layer, against the measured 0.5), and the mean absolute error was 0.18 eV (20% of the mean size) in rev-vdW-DF2, 0.33 (37%) in r²SCAN+rVV10, 0.18 (21%) in optB88-vdW and 0.27 (30%) in RPBE. These are too few for a pass.", "A lower arrangement may exist. A fragment that is no step's reactant has seldom had such a start.", "Of 161 random states and tops on covered faces, a search twice as long from another seed found one lower by over 0.1 eV for 29 (18%), by 1.12 eV at most, and only a higher one for 25. It found one for 1 of the 2 that had none.", "In 14 random cases with no spin in the narrower cells, VASP's r²SCAN+rVV10 gave the saddles' heights over their two ends within 0.008 eV of this program's on average (1.0% of their mean size), and 0.04 eV at worst."], "outcome": "The top is a saddle that was converged on DFT's forces, with a negative curvature along its mode. DFT relaxations from its two sides gave the structures before and after it. Those could stop at 0.05 eV/Å, so either may be a shelf and no true minimum.", "top_above_the_reactants_eV": {"covered": {"rev-vdW-DF2": 0.84, "r²SCAN+rVV10": 0.77, "optB88-vdW": 0.99, "RPBE": 1.15, "range": "0.38 eV, 41% of their mean size (0.22 eV without RPBE)"}, "clean": {"rev-vdW-DF2": 0.22, "r²SCAN+rVV10": 0.06, "optB88-vdW": 0.34, "RPBE": 0.55}}, "top_above_the_free_molecule_eV": {"covered": {"rev-vdW-DF2": -0.16, "r²SCAN+rVV10": -0.43, "optB88-vdW": -0.06, "RPBE": 0.89, "range": "1.32 eV, 343% of their mean size (0.37 eV without RPBE)", "signs": "differ, but only by RPBE's"}, "clean": {"rev-vdW-DF2": -0.62, "r²SCAN+rVV10": -0.96, "optB88-vdW": -0.52, "RPBE": 0.36}}, "top_above_the_products_eV": {"covered": {"rev-vdW-DF2": 0.9, "r²SCAN+rVV10": 0.9, "optB88-vdW": 0.93, "RPBE": 0.96, "range": "0.06 eV, 7% of their mean size (0.03 eV without RPBE)"}, "clean": {"rev-vdW-DF2": 0.96, "r²SCAN+rVV10": 0.91, "optB88-vdW": 0.98, "RPBE": 1.09}}, "reaction_energy_eV": {"covered": {"rev-vdW-DF2": -0.05, "r²SCAN+rVV10": -0.13, "optB88-vdW": 0.06, "RPBE": 0.2, "range": "0.33 eV, 300% of their mean size (0.19 eV without RPBE)", "signs": "differ"}, "clean": {"rev-vdW-DF2": -0.73, "r²SCAN+rVV10": -0.86, "optB88-vdW": -0.64, "RPBE": -0.55}}, "rise_of_the_top_from_the_clean_face_eV": {"rev-vdW-DF2": 0.46, "r²SCAN+rVV10": 0.53, "optB88-vdW": 0.46, "RPBE": 0.53, "range": "0.07 eV, 14% of their mean size (0.07 eV without RPBE)", "signs": "agree"}, "rates": {"about": "By transition-state theory, at kT/h over the highest in free energy of the top and the two sides, with no tunnelling, diffusion or count of equivalent paths. Where two fragments meet, a constant is per site, and is to be multiplied by both coverages. The adsorbate's atoms vibrate harmonically on a rigid slab, with imaginary modes and those under 50 cm⁻¹ raised to that, which understates the entropy of what is loosely bound. They leave out the layer's own vibrations and the entropy of its arrangements.", "°C": [200, 300, 400], "forward": {"rev-vdW-DF2_zero_point_change_to_the_top_eV": -0.16, "rev-vdW-DF2_prefactor_over_the_top_at_300_°C_per_s": "1.2e+12", "log10_rate_constant_per_s": {"rev-vdW-DF2": [4.7, 6.0, 7.0], "r²SCAN+rVV10": [5.4, 6.6, 7.5], "optB88-vdW": [3.1, 4.7, 5.9], "RPBE": [1.4, 3.3, 4.6], "range": [4.0, 3.3, 2.9], "range_without_RPBE": [2.3, 1.9, 1.6]}}, "backward": {"rev-vdW-DF2_zero_point_change_to_the_top_eV": -0.04, "rev-vdW-DF2_prefactor_over_the_top_at_300_°C_per_s": "9.1e+12", "log10_rate_constant_per_s": {"rev-vdW-DF2": [3.7, 5.4, 6.6], "r²SCAN+rVV10": [3.7, 5.4, 6.5], "optB88-vdW": [3.4, 5.1, 6.3], "RPBE": [3.1, 4.9, 6.1], "range": [0.6, 0.5, 0.5], "range_without_RPBE": [0.3, 0.3, 0.3]}}, "from_the_gas": {"about": "Of an ideal gas that is trapped at every collision, and then either leaves or takes this step, on 15 sites a nm². It assumes a free way to where the path begins, which may be a ready hole in the layer, so the real chance may be orders of magnitude lower.", "collisions_per_site_and_s_at_10_Pa": [12000.0, 11000.0, 10000.0], "log10_chance_per_collision_if_the_way_in_is_free": {"rev-vdW-DF2": [-2.0, -2.4, -2.6], "r²SCAN+rVV10": [0.0, -0.3, -0.6], "optB88-vdW": [-3.0, -3.2, -3.3], "RPBE": [-13.2, -11.6, -10.5], "range": [13.2, 11.3, 9.9], "range_without_RPBE": [3.0, 2.9, 2.7]}}}, "in_rev-vdW-DF2": {"apart": {"HCOOH*": "O to 1 Ru", "H*": "H to 3 Ru", "COOH*": "O to 1 Ru; C to 1 Ru"}, "along_the_path": {"before": {"eV_against_the_top_on_the_structures_mesh": -0.25, "parting_C2–H3_Å": 1.11, "bonded": "O to 1 Ru (×2); C to 1 Ru"}, "top": {"eV_against_the_top_on_the_structures_mesh": 0.0, "parting_C2–H3_Å": 1.45, "bonded": "O to 1 Ru (×2); C to 3 Ru; H to 1 Ru"}, "after": {"eV_against_the_top_on_the_structures_mesh": -0.55, "parting_C2–H3_Å": 2.84, "bonded": "O to 1 Ru (×2); C to 3 Ru; H to 3 Ru"}}, "at_the_top": {"bonds_to_the_slab_Å": {"O1–Ru(s)": [2.2], "C2–Ru(s)": [2.08, 2.35, 2.51], "H3–Ru(s)": [1.72], "O4–Ru(s)": [2.33]}, "own_bonds_Å": {"O1–C2": 1.27, "C2–O4": 1.42, "O4–H5": 0.99}, "bader_charge_e": -0.45, "bader_charges_e": {"O1": -1.07, "C2": 1.06, "H3": -0.01, "O4": -1.01, "H5": 0.59}, "work_function_eV": {"the_layer_alone": 5.8, "with_it": 5.41}, "wavenumbers_cm-1": "661i 125 153 199 269 313 524 627 649 675 883 1173 1385 1707 3479", "to_the_nearest_spectators_Å": ["O1–O(l) 3.15", "O4–O(l) 3.20", "H5–O(l) 3.33"], "structure_Å": "O1 0.00 0.00 2.04; C2 1.05 -0.57 1.61; H3 1.11 -2.02 1.73; O4 2.27 -0.08 2.12; H5 2.06 0.70 2.69; Ru(s) -0.18 0.46 -0.11; Ru(s) 1.18 -1.89 0.02; Ru(s) 2.54 0.46 -0.12; O(l) -2.81 -1.08 1.13; O(l) 5.16 -1.07 1.15; O(l) 2.54 3.62 1.17"}}, "doubts": ["The barrier to getting through the layer from the gas has no estimate here, and may be what limits this step."], "run_times": ["a search for a fragment's layers with the learned potential PET-MAD (82 atoms): 707 s on 16 vCPUs (AMD EPYC).", "anneals by molecular dynamics, and relaxations with a learned potential, and not DFT (70 atoms): 83 s on one shared H100.", "relaxations with a learned potential, and not DFT (70 atoms): 1 s on one shared H100.", "rev-vdW-DF2 relaxation of a slab in our DFT code, 4 runs (70 atoms): 28 to 40 s each on 16 vCPUs (AMD EPYC).", "rev-vdW-DF2 single point on a slab in our DFT code, with a search for lower electronic states, 4 runs (70 to 75 atoms): 23 to 656 s each on 16 vCPUs (AMD EPYC, Intel Xeon).", "a search for a fragment's poses with the learned potential PET-MAD (69 atoms): 489 s on 16 vCPUs (AMD EPYC).", "a search for a step's saddles with the learned potential PET-MAD, 2 runs (69 to 75 atoms): 1,290 to 1,746 s each on 16 vCPUs (AMD EPYC).", "a search for a fragment's poses among spectators with the learned potential PET-MAD (75 atoms): 409 s on 16 vCPUs (Intel Xeon).", "rev-vdW-DF2 search for a saddle and its ends in our DFT code, with the learned potential PET-MAD choosing the steps (75 atoms): 794 s on 16 vCPUs (AMD EPYC).", "r²SCAN+rVV10 single point on a slab in our DFT code, with a search for lower electronic states, 2 runs (70 to 75 atoms): 134 to 190 s each on 16 vCPUs (AMD EPYC).", "optB88-vdW single point on a slab in our DFT code, with a search for lower electronic states, 2 runs (70 to 75 atoms): 44 to 51 s each on 16 vCPUs (AMD EPYC).", "RPBE single point on a slab in our DFT code, with a search for lower electronic states, 2 runs (70 to 75 atoms): 31 to 39 s each on 16 vCPUs (AMD EPYC).", "rev-vdW-DF2 force constants of an adsorbate by finite differences in our DFT code (75 atoms): 582 s on 16 vCPUs (AMD EPYC)."]}